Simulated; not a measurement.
{"material": "V(110) on Sr-ended SrHfO₃(101) (orthorhombic perovskite structure)", "family": "metal films on oxides and halides", "design": {"metal": "V(110)", "substrate": "SrHfO3(101):Sr"}, "interface": "V(110) on Sr-ended SrHfO₃(101) (orthorhombic perovskite structure)", "metal_structure": "bcc", "model": "A clean film on a clean face, at 0 K. It is strained to a common cell with at least six of its atoms to a layer, and never to a smaller one or a multiple of that, even where the two lattices match, so it usually meets the face at many different sites. The work of adhesion is the work to part them, or twice the metal's surface energy if that is less. The contact angle follows from it by the Young–Dupré equation.", "method": "r²SCAN+rVV10 with PAW at 450 eV, in the DFT code. The learned potential PET-MAD searched for the face's reconstruction and the film's placing, and DFT relaxed the lowest that it found, with the ceramic's lower half held and the film's outer layers rigid. There is no dipole correction. Each material's crystal and surface energy, and an insulator's band edges, were calculated once beforehand, and aren't among this design's timed runs.", "check_against_measurements": {"summary": "The work of adhesion was compared with published wetting, mostly read at second hand (Harding 1970, Ogino 1973, Li 1992, Gladkikh 2015, and others). Nearly all is of liquid drops, whose works were divided by 0.78, the median ratio of the liquids' measured tensions to the calculated surface energies. On 46 pairs, changes were 0.73 J/m² off, against 0.84 for predicting none, but changes of substrate alone were no better than predicting none, and Fe, Co and Ni on silica came out about 1 J/m² too low. So the least change is supported only for a change of metal. A single contact angle, fitted to all pairs, does better, at 0.60. Pairs that reacted in the laboratory were left out, though some are allowed here, such as Ti on MgO. The angle was not scored, and the height and the barrier are unchecked. Three pairs that were found later, on Y₂O₃ and BaTiO₃, were missed by 0.4 to 0.6 J/m², and leave those figures nearly as they are. Only 16 of the listed crystals were compared, so the rest are unchecked, as are films of Sb, Bi and compounds.", "properties": {"work of adhesion": {"bar": "missed, with an error in a change of 0.73 J/m² where at most 0.45 was allowed, and 73% of signs right where 80% were needed", "least_change_taken_as_resolved": "0.8 J/m²"}}, "failed": {"a work of adhesion's change between two substrates": "an error in a change of 0.68 J/m², against a bar of 0.45 and 0.60 for predicting no change"}}, "warnings": ["This face's ending names its highest atoms, or an ionic crystal's highest cation, which needn't make up its whole outer plane."], "work_of_adhesion_J_per_m2": 1.49, "work_to_part_J_per_m2": 1.49, "work_to_part_before_sides_relax_J_per_m2": 2.51, "work_to_part_by_PET_MAD_J_per_m2": 1.21, "given_back_as_sides_relax_J_per_m2": {"film": 0.79, "ceramic": 0.23}, "contact_angle_degrees": 119, "metal_surface_energy_J_per_m2": 2.92, "ceramic_surface_energy_mean_of_both_faces_J_per_m2": 1.5, "first_layer_above_highest_ceramic_atom_angstrom": 2.35, "first_layer_to_nearest_ceramic_atom": {"V–O": {"least_angstrom": 1.95, "mean_angstrom": 2.92, "film_atoms": 21, "film_atoms_near_the_least": 8, "near_means_within_angstrom": 0.35}, "V–Hf": {"least_angstrom": 4.03, "mean_angstrom": 4.74, "film_atoms": 21, "film_atoms_near_the_least": 8, "near_means_within_angstrom": 0.35}, "V–Sr": {"least_angstrom": 2.99, "mean_angstrom": 3.23, "film_atoms": 21, "film_atoms_near_the_least": 14, "near_means_within_angstrom": 0.35}}, "in_the_top_angstrom_of_a_cell_of_the_bare_face": "4 O and 4 Sr", "area_angstrom2": 132.8, "film_principal_strains": [0.0601, -0.0476], "angle_as_laid_between_film_shortest_in_plane_bond_and_face_shortest_repeat_degrees": 0.0, "k_mesh": [3, 2, 1], "electron_barrier_with_HSE06_edges_eV": 1.38, "ceramic_HSE06_gap_on_its_mesh_eV": 5.88, "barrier_range_over_the_middle_atoms_eV": 0.65, "barrier_definition": "The bulk's HSE06 conduction edge, lined up on the electrostatic potential at the slab's middle atoms, less the slab's r²SCAN+rVV10 Fermi level. The range is the span of those atoms' line-ups. That span is between single sites of a thin, relaxed slab, and isn't the mean's error. In 173 test designs the innermost atoms alone moved the mean by at most about 0.25 eV.", "bulk_HSE06_and_r2SCAN_edges_seconds_on_16_CPUs": 79, "crystals": ["SrHfO₃ is indexed in Pnma, with a = 5.781 Å, b = 8.139 Å, c = 5.754 Å, as DFT relaxed it. It started from the Materials Project's entry mp-3378, which PET-MAD relaxed first."], "structure_relaxed_by_PET_MAD": {"cell_angstrom": [[0.0, 8.139, 0.0], [-16.313, 0.0, 0.0], [0.0, 0.0, 30.396]], "elements": ["O", "O", "O", "O", "O", "O", "O", "O", "Hf", "Hf", "Hf", "Hf", "Hf", "Hf", "Hf", "Hf", "O", "O", "O", "O", "O", "O", "O", "O", "Sr", "Sr", "Sr", "Sr", "O", "O", "O", "O", "O", "O", "O", "O", "Sr", "Sr", "Sr", "Sr", "O", "O", "O", "O", "O", "O", "O", "O", "Hf", "Hf", "Hf", "Hf", "Hf", "Hf", "Hf", "Hf", "O", "O", "O", "O", "O", "O", "O", "O", "Sr", "Sr", "Sr", "Sr", "O", "O", "O", "O", "O", "O", "O", "O", "Sr", "Sr", "Sr", "Sr", "O", "O", "O", "O", "O", "O", "O", "O", "Hf", "Hf", "Hf", "Hf", "Hf", "Hf", "Hf", "Hf", "O", "O", "O", "O", "O", "O", "O", "O", "Sr", "Sr", "Sr", "Sr", "O", "O", "O", "O", "O", "O", "O", "O", "Sr", "Sr", "Sr", "Sr", "V", "V", "V", "V", "V", "V", "V", "V", "V", "V", "V", "V", "V", "V", "V", "V", "V", "V", "V", "V", "V", "V", "V", "V", "V", "V", "V", "V", "V", "V", "V", "V", "V", "V", "V", "V", "V", "V", "V", "V", "V", "V", "V", "V", "V", "V", "V", "V", "V", "V", "V", "V", "V", "V", "V", "V", "V", "V", "V", "V", "V", "V", "V", "V", "V", "V", "V", "V", "V", "V", "V", "V", "V", "V", "V", "V", "V", "V", "V", "V", "V", "V", "V", "V"], "positions_angstrom": [[-6.122, 2.038, 5.5], [-14.279, 2.038, 5.5], [-4.033, 4.129, 5.71], [-12.189, 4.129, 5.71], [-4.033, 8.087, 5.711], [-12.189, 8.087, 5.711], [-1.865, 6.107, 5.634], [-10.022, 6.107, 5.634], [-6.05, 0.064, 5.914], [-14.206, 0.064, 5.914], [-2.015, 8.111, 5.94], [-10.172, 8.111, 5.94], [-2.015, 4.103, 5.939], [-10.172, 4.103, 5.939], [-6.05, 4.012, 5.914], [-14.206, 4.012, 5.914], [-2.011, 2.037, 6.118], [-10.167, 2.037, 6.118], [-8.111, 0.047, 6.132], [-16.268, 0.047, 6.132], [-8.111, 4.029, 6.132], [-16.268, 4.029, 6.132], [-6.13, 6.108, 6.062], [-14.287, 6.108, 6.062], [-4.105, 6.106, 7.646], [-12.262, 6.106, 7.646], [-16.299, 6.106, 7.68], [-8.143, 6.106, 7.68], [-5.843, 3.756, 7.849], [-13.999, 3.756, 7.849], [-5.844, 0.319, 7.849], [-14.0, 0.319, 7.849], [-2.254, 7.852, 7.866], [-10.41, 7.852, 7.866], [-2.255, 4.36, 7.866], [-10.411, 4.36, 7.866], [-8.049, 2.038, 7.774], [-16.205, 2.038, 7.774], [-3.907, 2.037, 7.86], [-12.064, 2.037, 7.86], [-1.764, 2.035, 9.518], [-9.921, 2.035, 9.518], [-8.105, 4.385, 9.659], [-16.262, 4.385, 9.659], [-8.106, 7.824, 9.66], [-16.262, 7.824, 9.66], [-5.722, 6.105, 9.631], [-13.878, 6.105, 9.631], [-1.977, 0.008, 9.923], [-10.134, 0.008, 9.923], [-6.075, 0.005, 9.916], [-14.231, 0.005, 9.916], [-6.074, 4.066, 9.916], [-14.231, 4.066, 9.916], [-1.978, 4.063, 9.923], [-10.134, 4.063, 9.923], [-6.416, 2.035, 10.115], [-14.573, 2.035, 10.115], [-4.029, 0.302, 10.154], [-12.185, 0.302, 10.154], [-4.029, 3.768, 10.154], [-12.185, 3.768, 10.154], [-2.215, 6.104, 10.237], [-10.372, 6.104, 10.237], [-0.024, 6.117, 11.775], [-8.173, 6.095, 11.769], [-4.125, 6.1, 11.854], [-12.304, 6.118, 11.801], [-1.782, 3.757, 11.997], [-9.862, 3.733, 11.943], [-1.782, 0.345, 11.979], [-9.877, 0.289, 11.948], [-6.239, 7.808, 11.986], [-14.447, 7.863, 11.95], [-6.228, 4.372, 12.0], [-14.471, 4.384, 11.948], [-3.938, 2.041, 11.975], [-12.08, 2.034, 11.941], [-8.037, 2.017, 12.004], [-16.203, 2.049, 11.993], [-5.938, 2.023, 13.656], [-14.057, 2.066, 13.654], [-4.0, 4.174, 14.012], [-12.155, 4.221, 13.632], [-4.002, 8.033, 13.95], [-12.158, 8.008, 13.713], [-1.789, 6.118, 13.66], [-9.931, 6.078, 13.679], [-6.074, 8.125, 14.037], [-14.194, 8.174, 13.977], [-6.077, 4.052, 14.062], [-14.187, 4.094, 13.966], [-1.945, -0.001, 14.023], [-10.132, -0.051, 13.968], [-1.935, 4.1, 14.056], [-10.14, 4.068, 13.957], [-2.048, 2.051, 14.351], [-10.207, 2.006, 14.202], [-8.101, 0.094, 14.203], [-16.216, 0.163, 14.181], [-8.111, 3.954, 14.231], [-16.199, 3.939, 14.24], [-6.115, 6.089, 14.41], [-14.284, 6.136, 14.262], [-4.007, 6.128, 15.861], [-12.261, 6.088, 15.7], [0.088, 6.138, 15.822], [-8.227, 6.098, 15.833], [-6.073, 3.573, 16.14], [-13.779, 3.889, 16.058], [-6.023, 0.392, 16.114], [-13.949, 0.424, 16.049], [-1.967, 7.759, 16.103], [-10.377, 7.711, 16.044], [-1.925, 4.566, 16.131], [-10.507, 4.266, 16.049], [-8.193, 2.006, 15.876], [-16.173, 2.016, 15.89], [-4.046, 2.001, 15.856], [-12.1, 2.046, 15.729], [-1.886, 7.732, 18.012], [-1.716, 10.285, 18.782], [-4.035, 9.46, 18.77], [-6.129, 8.546, 18.014], [-8.5, 8.0, 18.771], [-1.781, 12.794, 18.047], [-4.005, 12.209, 18.759], [-6.226, 11.622, 18.042], [-8.648, 10.732, 18.773], [-11.228, 9.82, 18.722], [-13.764, 8.802, 17.995], [-15.828, 8.255, 18.777], [-3.99, 6.814, 18.77], [-6.315, 14.122, 18.772], [-8.688, 13.395, 18.736], [-10.749, 12.387, 17.979], [-13.564, 12.038, 17.977], [-15.645, 11.008, 18.748], [-10.573, 7.467, 17.987], [-13.092, 14.587, 18.718], [-15.668, 13.671, 18.753], [-0.517, 6.564, 20.608], [-0.505, 9.301, 20.72], [-2.861, 8.5, 20.675], [-5.17, 7.778, 20.671], [-7.518, 6.974, 20.718], [-0.502, 12.025, 20.656], [-2.873, 11.244, 20.706], [-5.193, 10.473, 20.612], [-7.507, 9.705, 20.62], [-9.859, 8.944, 20.653], [-12.169, 8.137, 20.545], [-14.472, 7.329, 20.654], [-2.83, 13.946, 20.613], [-5.152, 13.18, 20.702], [-7.522, 12.393, 20.658], [-9.875, 11.626, 20.612], [-12.207, 10.911, 20.523], [-14.489, 10.041, 20.595], [-9.848, 14.372, 20.59], [-12.126, 13.501, 20.529], [-14.463, 12.791, 20.613], [-1.684, 7.558, 22.792], [-1.684, 10.271, 22.792], [-4.014, 9.496, 22.792], [-6.344, 8.721, 22.792], [-8.675, 7.946, 22.792], [-1.684, 12.984, 22.792], [-4.014, 12.209, 22.792], [-6.344, 11.434, 22.792], [-8.675, 10.659, 22.792], [-11.005, 9.884, 22.792], [-13.336, 9.108, 22.792], [-15.666, 8.333, 22.792], [-4.014, 6.783, 22.792], [-6.344, 14.147, 22.792], [-8.675, 13.372, 22.792], [-11.005, 12.597, 22.792], [-13.336, 11.822, 22.792], [-15.666, 11.046, 22.792], [-11.005, 7.171, 22.792], [-13.336, 14.535, 22.792], [-15.666, 13.76, 22.792], [-0.519, 6.589, 24.896], [-0.519, 9.302, 24.896], [-2.849, 8.527, 24.896], [-5.179, 7.752, 24.896], [-7.51, 6.977, 24.896], [-0.519, 12.015, 24.896], [-2.849, 11.24, 24.896], [-5.179, 10.465, 24.896], [-7.51, 9.69, 24.896], [-9.84, 8.915, 24.896], [-12.17, 8.14, 24.896], [-14.501, 7.364, 24.896], [-2.849, 13.953, 24.896], [-5.179, 13.178, 24.896], [-7.51, 12.403, 24.896], [-9.84, 11.628, 24.896], [-12.17, 10.853, 24.896], [-14.501, 10.078, 24.896], [-9.84, 14.341, 24.896], [-12.17, 13.566, 24.896], [-14.501, 12.791, 24.896]]}, "structure_relaxed_by_DFT": {"cell_angstrom": [[0.0, 8.139, 0.0], [-16.313, 0.0, 0.0], [0.0, 0.0, 30.396]], "elements": ["O", "O", "O", "O", "O", "O", "O", "O", "Hf", "Hf", "Hf", "Hf", "Hf", "Hf", "Hf", "Hf", "O", "O", "O", "O", "O", "O", "O", "O", "Sr", "Sr", "Sr", "Sr", "O", "O", "O", "O", "O", "O", "O", "O", "Sr", "Sr", "Sr", "Sr", "O", "O", "O", "O", "O", "O", "O", "O", "Hf", "Hf", "Hf", "Hf", "Hf", "Hf", "Hf", "Hf", "O", "O", "O", "O", "O", "O", "O", "O", "Sr", "Sr", "Sr", "Sr", "O", "O", "O", "O", "O", "O", "O", "O", "Sr", "Sr", "Sr", "Sr", "O", "O", "O", "O", "O", "O", "O", "O", "Hf", "Hf", "Hf", "Hf", "Hf", "Hf", "Hf", "Hf", "O", "O", "O", "O", "O", "O", "O", "O", "Sr", "Sr", "Sr", "Sr", "O", "O", "O", "O", "O", "O", "O", "O", "Sr", "Sr", "Sr", "Sr", "V", "V", "V", "V", "V", "V", "V", "V", "V", "V", "V", "V", "V", "V", "V", "V", "V", "V", "V", "V", "V", "V", "V", "V", "V", "V", "V", "V", "V", "V", "V", "V", "V", "V", "V", "V", "V", "V", "V", "V", "V", "V", "V", "V", "V", "V", "V", "V", "V", "V", "V", "V", "V", "V", "V", "V", "V", "V", "V", "V", "V", "V", "V", "V", "V", "V", "V", "V", "V", "V", "V", "V", "V", "V", "V", "V", "V", "V", "V", "V", "V", "V", "V", "V"], "positions_angstrom": [[-6.122, 2.038, 5.5], [-14.279, 2.038, 5.5], [-4.033, 4.129, 5.71], [-12.189, 4.129, 5.71], [-4.033, 8.087, 5.711], [-12.189, 8.087, 5.711], [-1.865, 6.107, 5.634], [-10.022, 6.107, 5.634], [-6.05, 0.064, 5.914], [-14.206, 0.064, 5.914], [-2.015, 8.111, 5.94], [-10.172, 8.111, 5.94], [-2.015, 4.103, 5.939], [-10.172, 4.103, 5.939], [-6.05, 4.012, 5.914], [-14.206, 4.012, 5.914], [-2.011, 2.037, 6.118], [-10.167, 2.037, 6.118], [-8.111, 0.047, 6.132], [-16.268, 0.047, 6.132], [-8.111, 4.029, 6.132], [-16.268, 4.029, 6.132], [-6.13, 6.108, 6.062], [-14.287, 6.108, 6.062], [-4.105, 6.106, 7.646], [-12.262, 6.106, 7.646], [-16.299, 6.106, 7.68], [-8.143, 6.106, 7.68], [-5.843, 3.756, 7.849], [-13.999, 3.756, 7.849], [-5.844, 0.319, 7.849], [-14.0, 0.319, 7.849], [-2.254, 7.852, 7.866], [-10.41, 7.852, 7.866], [-2.255, 4.36, 7.866], [-10.411, 4.36, 7.866], [-8.049, 2.038, 7.774], [-16.205, 2.038, 7.774], [-3.907, 2.037, 7.86], [-12.064, 2.037, 7.86], [-1.764, 2.035, 9.518], [-9.921, 2.035, 9.518], [-8.105, 4.385, 9.659], [-16.262, 4.385, 9.659], [-8.106, 7.824, 9.66], [-16.262, 7.824, 9.66], [-5.722, 6.105, 9.631], [-13.878, 6.105, 9.631], [-1.977, 0.008, 9.923], [-10.134, 0.008, 9.923], [-6.075, 0.005, 9.916], [-14.231, 0.005, 9.916], [-6.074, 4.066, 9.916], [-14.231, 4.066, 9.916], [-1.978, 4.063, 9.923], [-10.134, 4.063, 9.923], [-6.416, 2.035, 10.115], [-14.573, 2.035, 10.115], [-4.029, 0.302, 10.154], [-12.185, 0.302, 10.154], [-4.029, 3.768, 10.154], [-12.185, 3.768, 10.154], [-2.215, 6.104, 10.237], [-10.372, 6.104, 10.237], [-0.022, 6.117, 11.792], [-8.171, 6.099, 11.782], [-4.127, 6.097, 11.877], [-12.311, 6.117, 11.813], [-1.77, 3.756, 11.974], [-9.869, 3.722, 11.925], [-1.782, 0.347, 11.961], [-9.886, 0.301, 11.93], [-6.244, 7.808, 11.965], [-14.451, 7.855, 11.93], [-6.248, 4.381, 11.973], [-14.479, 4.391, 11.929], [-3.937, 2.041, 11.989], [-12.067, 2.029, 11.954], [-8.043, 2.016, 12.013], [-16.201, 2.047, 12.002], [-5.951, 2.026, 13.631], [-14.061, 2.064, 13.623], [-4.01, 4.186, 13.935], [-12.167, 4.224, 13.601], [-4.009, 8.031, 13.924], [-12.169, 7.996, 13.684], [-1.803, 6.119, 13.641], [-9.951, 6.077, 13.631], [-6.085, 8.126, 14.034], [-14.195, 8.175, 13.975], [-6.086, 4.057, 14.051], [-14.186, 4.087, 13.964], [-1.946, 0.002, 14.019], [-10.149, -0.057, 13.967], [-1.944, 4.097, 14.046], [-10.161, 4.073, 13.949], [-2.07, 2.051, 14.318], [-10.231, 2.008, 14.176], [-8.112, 0.092, 14.154], [-16.22, 0.175, 14.141], [-8.122, 3.955, 14.198], [-16.208, 3.935, 14.212], [-6.135, 6.094, 14.384], [-14.304, 6.133, 14.233], [-3.99, 6.121, 15.808], [-12.305, 6.1, 15.718], [0.05, 6.13, 15.776], [-8.267, 6.074, 15.796], [-6.049, 3.575, 16.103], [-13.772, 3.863, 16.03], [-6.065, 0.441, 16.086], [-13.954, 0.441, 16.022], [-1.942, 7.73, 16.081], [-10.383, 7.686, 16.017], [-1.979, 4.571, 16.098], [-10.538, 4.3, 16.018], [-8.153, 2.0, 15.82], [-16.139, 2.022, 15.854], [-4.071, 2.018, 15.814], [-12.077, 2.044, 15.754], [-1.875, 7.681, 18.039], [-1.722, 10.284, 18.72], [-4.0, 9.489, 18.728], [-6.144, 8.616, 18.035], [-8.498, 8.018, 18.712], [-1.785, 12.83, 18.071], [-4.013, 12.22, 18.69], [-6.247, 11.606, 18.062], [-8.664, 10.777, 18.714], [-11.209, 9.821, 18.726], [-13.729, 8.842, 18.028], [-15.834, 8.254, 18.718], [-4.02, 6.809, 18.724], [-6.304, 14.147, 18.702], [-8.62, 13.426, 18.685], [-10.726, 12.427, 18.001], [-13.602, 12.017, 18.006], [-15.703, 10.991, 18.695], [-10.611, 7.419, 18.022], [-13.117, 14.594, 18.718], [-15.672, 13.646, 18.704], [-0.513, 6.567, 20.559], [-0.496, 9.296, 20.653], [-2.85, 8.523, 20.613], [-5.174, 7.768, 20.616], [-7.532, 6.987, 20.655], [-0.514, 12.023, 20.602], [-2.872, 11.264, 20.654], [-5.174, 10.46, 20.569], [-7.513, 9.711, 20.559], [-9.86, 8.925, 20.617], [-12.166, 8.142, 20.489], [-14.475, 7.357, 20.62], [-2.86, 13.97, 20.573], [-5.157, 13.163, 20.65], [-7.507, 12.409, 20.598], [-9.864, 11.623, 20.557], [-12.205, 10.905, 20.515], [-14.486, 10.071, 20.542], [-9.846, 14.354, 20.54], [-12.129, 13.523, 20.513], [-14.472, 12.799, 20.554], [-1.684, 7.562, 22.679], [-1.684, 10.275, 22.679], [-4.014, 9.5, 22.679], [-6.344, 8.725, 22.679], [-8.675, 7.95, 22.679], [-1.684, 12.988, 22.679], [-4.014, 12.213, 22.679], [-6.344, 11.438, 22.679], [-8.675, 10.663, 22.679], [-11.005, 9.888, 22.679], [-13.336, 9.112, 22.679], [-15.666, 8.337, 22.679], [-4.014, 6.787, 22.679], [-6.344, 14.151, 22.679], [-8.675, 13.376, 22.679], [-11.005, 12.601, 22.679], [-13.336, 11.825, 22.679], [-15.666, 11.05, 22.679], [-11.005, 7.174, 22.679], [-13.336, 14.538, 22.679], [-15.666, 13.763, 22.679], [-0.519, 6.593, 24.783], [-0.519, 9.306, 24.783], [-2.849, 8.531, 24.783], [-5.179, 7.756, 24.783], [-7.51, 6.981, 24.783], [-0.519, 12.019, 24.783], [-2.849, 11.244, 24.783], [-5.179, 10.469, 24.783], [-7.51, 9.694, 24.783], [-9.84, 8.918, 24.783], [-12.17, 8.143, 24.783], [-14.501, 7.368, 24.783], [-2.849, 13.957, 24.783], [-5.179, 13.182, 24.783], [-7.51, 12.407, 24.783], [-9.84, 11.632, 24.783], [-12.17, 10.856, 24.783], [-14.501, 10.081, 24.783], [-9.84, 14.345, 24.783], [-12.17, 13.57, 24.783], [-14.501, 12.794, 24.783]]}, "run_times": ["search of a film's placings with PET-MAD (204 atoms): 194 s on 16 vCPUs (AMD EPYC).", "r²SCAN+rVV10 relaxation of a slab, 5 runs (84 to 204 atoms): 48 to 1,739 s each on 16 vCPUs (AMD EPYC, Intel Xeon).", "r²SCAN+rVV10 levels of a slab (204 atoms): 237 s on 16 vCPUs (AMD EPYC)."]}